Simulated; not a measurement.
{"formula": "Ba2VSe4", "space_group": "P2_1/m", "property": "Bader charges", "method": {"name": "r²SCAN+rVV10, with Bader's analysis of the density", "program": "our DFT code", "known_error": "In our tests on over 100 crystals, our DFT code's and VASP's mean charges of an element differed by 0.01 e in the median, and by about 0.3 e at most, in perchlorates, where our DFT code's match a calculation with all the electrons."}, "notes": ["Sites are numbered by element in the order of the structure's list, and are given only where an element's atoms differ by 0.05 e or more.", "A Bader charge is not an oxidation state: in a salt it's usually smaller, and in an alloy it also counts how the atoms share the space.", "Our own script averages the atoms' charges, and gives any maximum of the density on a bond between two like atoms of a non-metal or metalloid to those atoms.", "The remaining notes are on the crystal's structure and ground state.", "r²SCAN+rVV10 can choose the wrong magnetic order, or give one to a crystal that really has none."], "caution": "The crystal's structure or ground state is in some doubt; see the notes after the results.", "values": {"mean_charges_e": {"Ba": 1.47, "V": 1.38, "Se": -1.08}, "charges_of_unlike_sites_e": {"Se1": -1.14, "Se2": -1.13, "Se3": -1.03}, "mean_basin_volumes_Å3": {"Ba": 27.6, "V": 11.2, "Se": 36.1}}, "structure": {"cell": {"a": 6.949, "b": 6.888, "c": 9.328, "beta": 109.42}, "sites": [["Ba", "2e", 0.1964, 0.25, 0.4156], ["Ba", "2e", 0.2907, 0.25, 0.9617], ["V", "2e", 0.7013, 0.25, 0.7863], ["Se", "2e", 0.862, 0.25, 0.0511], ["Se", "2e", 0.9182, 0.25, 0.6407], ["Se", "4f", 0.477, 0.5083, 0.7203]], "relaxed_in": "r²SCAN+rVV10", "starting_structure": "a calculated one from the Alexandria database"}, "ground_state": {"method": "r²SCAN+rVV10", "program": "our DFT code", "energy_above_hull_meV_per_atom": 3, "magnetic_order": "ferromagnetic", "kind_of_order_is_decided_in_this_method": false}, "notes_on_the_results": {"notes": ["The remaining notes are on the crystal's structure and ground state.", "The magnetic order is undecided, since an order that lay near or below parallel spins in rougher runs has no final run on this structure.", "A distortion to a lower symmetry shifts atoms by up to 0.01 Å, which is averaged out in the structure that is given.", "Calculated moments can open a gap as narrow as this crystal's in one that is really a metal, as r²SCAN's do in TaSe₂, though a real gap may also be wider."]}, "run_times": {"this_property": ["Our DFT code, r²SCAN+rVV10 single point with Bader charges, with its SCF unconverged (28 atoms, 60 k-points, spin-polarised): 11 min on 16 vCPUs (AMD EPYC).", "Our DFT code, r²SCAN+rVV10 single point with Bader charges (28 atoms, 60 k-points, spin-polarised): 16 min on 32 vCPUs (AMD EPYC).", "Together these used 12 vCPU-hours."]}}